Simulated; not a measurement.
{"formula": "ZrO2", "space_group": "Pca2_1", "property": "a dopant's or impurity's charge states, levels and formation energy", "of": {"defect": "Sc on Zr's site"}, "series": ["Guests on Zr's site in ZrO2 (Pca2_1)", "Sc on Zr's site in different crystals"], "results": {"r²SCAN": {"method": {"name": "r²SCAN supercell at one k-point, searched from several starting structures in PBEsol, corrected for its size, and set against HSE06's band edges, with the energies of the states that are stable or nearly so from a larger supercell of 192 atoms", "program": "VASP 6.6.1 for the supercells and the alignment of the band edges, and our DFT code for the host's permittivities, gap in HSE06 and competing phases, with our own scripts for the search, the relaxations and the size correction", "known_error": "As it's run here, 23 levels of single acceptors were 0.20 eV from measured ones on average, or 48% of their mean depth, and mostly too deep. It gave no value for 1 more, which may be the harder ones. The tests of the method as it's run here weren't blind: the calculation, and our rules for which values count, were refined after results on those cases had been seen, though nothing was fitted to them. With earlier builds and no larger supercell, a blind test missed our pass mark on 15 acceptors, whose depths were 0.20 eV from measured ones on average (75% of the mean depth), and mostly too large. Formation energies were checked only for 8 interstitial 3d metals in Si, and were 0.43 eV (16%) from measured ones on average, and mostly too low.", "formation_energies": "They are VASP's, all lowered by 0.07 eV, which is our DFT code's difference from it on single points at a charge of −1, each with its own elements. That is because VASP's PAW files here are lighter."}, "values": {"host_band_gap_in_HSE06_eV": 5.5, "stable_charges": [1, -1], "further_charges_may_be_stable": true, "transition_levels": [{"charges": "+1/-1", "above_valence_band_eV": 0.94, "below_conduction_band_eV": 4.56}], "formation_energy_with_fermi_level_at_valence_band_top_eV": {"+1": 0.69, "-1": 2.56}, "formation_energy_with_fermi_level_in_mid_gap_eV": -0.19, "growth_for_these_energies": {"favours_the_defect": "most", "chemical_potentials_from_elements_at_0_K_eV": {"Sc": -8.01, "Zr": -8.99}, "in_equilibrium_with": ["O₂ gas at 1000 K and 1 bar", "solid Sc₂O₃ from the Materials Project"]}}, "bader_charges": {"method": "Bader's partition of r²SCAN's density in our DFT code, on VASP's structures and spins, in units of e. They are usually much smaller than formal charges.", "by_the_cell's_charge": {"+1": {"guest": 2.11, "atom_that_it_replaces": 2.69, "nearest_neighbours": [{"element": "O", "count": 7, "mean_charge": -1.17, "in_the_perfect_crystal": -1.35}]}, "−1": {"guest": 2.14, "atom_that_it_replaces": 2.69, "nearest_neighbours": [{"element": "O", "count": 7, "mean_charge": -1.35, "in_the_perfect_crystal": -1.35}]}}}, "second_code": {"method": "Our DFT code repeated the stable states in r²SCAN as single points on VASP's structures and spins, with its own PAW files and its own energies of the elements. It then searched each for a lower electronic state, with the spin free and the atoms held. The structures, the band edges, any change in a larger supercell and any hydrogen-like estimate are taken from the first calculation, so those aren't checked.", "levels_above_valence_band": {"(+1/−1)": {"VASP_eV": 0.94, "dft_eV": 0.97, "difference_as_percent_of_the_gap": 0.6}}, "formation_energy_from_the_elements_in_mid_gap": {"VASP_eV": 0.87, "dft_eV": 0.8, "difference_as_percent": -7.7}, "search_by_charge": {"+1": "It found no state more than 0.05 eV lower.", "−1": "It found no state more than 0.05 eV lower."}}}, "HSE06": {"method": {"name": "HSE06 supercell at one k-point, with the atoms relaxed from where r²SCAN left them after a search in PBEsol, and corrected for its size, with r²SCAN's changes of energy in a larger supercell of 192 atoms", "program": "Our DFT code, after the semilocal runs in VASP 6.6.1, with our own scripts for the search, the relaxations and the size correction", "known_error": "As it's run here, 22 levels of single acceptors were 0.12 eV from measured ones on average, or 29% of their mean depth. It gave no value for 2 more, which may be the harder ones. The tests of the method as it's run here weren't blind: the calculation, and our rules for which values count, were refined after results on those cases had been seen, though nothing was fitted to them."}, "values": {"host_band_gap_eV": 5.53, "stable_charges": [1, -1], "transition_levels": [{"charges": "+1/-1", "above_valence_band_eV": 1.1, "below_conduction_band_eV": 4.43}], "further_charges_may_be_stable": true}}, "DD-RSH-CAM": {"method": {"name": "DD-RSH-CAM supercell at one k-point, with the atoms relaxed from where r²SCAN left them after a search in PBEsol, and corrected for its size, with r²SCAN's changes of energy in a larger supercell of 192 atoms", "program": "Our DFT code, after the semilocal runs in VASP 6.6.1, with our own scripts for the search, the relaxations and the size correction", "known_error": "As it's run here, 20 levels of single acceptors were 0.53 eV from measured ones on average, or 122% of their mean depth, and mostly too deep. We count that as a miss. It gave no value for 4 more, which may be the harder ones. The tests of the method as it's run here weren't blind: the calculation, and our rules for which values count, were refined after results on those cases had been seen, though nothing was fitted to them."}, "values": {"host_band_gap_eV": 6.48, "stable_charges": [1, -1], "transition_levels": [{"charges": "+1/-1", "above_valence_band_eV": 1.77, "below_conduction_band_eV": 4.71}], "further_charges_may_be_stable": true}}}, "formation_energy_from_the_elements_in_mid_gap": {"about": "The guest comes from its element at 0 K, and any atom that it replaces returns to its own, so no compound limits their chemical potentials. The Fermi level is in the middle of HSE06's gap, and each method has its own lowest charge there. The elements have r²SCAN's structures and magnetic orders in each method, but for weak moments and moves worth under 0.05 eV, and any change that r²SCAN found in a larger supercell is added in each. Unless it's noted otherwise, the r²SCAN and rev-vdW-DF2 values are VASP's, shifted by our DFT code's difference from it on single points in r²SCAN. The HSE06 value comes from the same code and supercells as its levels, with no dispersion forces. The rev-vdW-DF2 value comes from single points in VASP on r²SCAN's structures and spins, at each charge within 0.5 eV of the lowest in r²SCAN. HSE06's and rev-vdW-DF2's formation energies haven't been checked against measurements. HSE06's value rests on elemental Sc and Zr, and a hybrid is poorly suited to a metal with partly filled d bands.", "r²SCAN": {"program": "VASP, shifted towards our DFT code", "charge": -1, "energy_eV": 0.8}, "HSE06": {"program": "our DFT code", "charge": -1, "energy_eV": 0.75, "by_charge_with_fermi_level_at_valence_band_top_eV": {"+1": 1.32, "−1": 3.51}}, "rev-vdW-DF2": {"program": "VASP, shifted towards our DFT code", "charge": -1, "energy_eV": 0.59}, "agreement": {"on_the_sign": "they agree", "spread_eV": 0.21, "spread_as_percent_of_the_mean_size": 29}}, "explaining_quantities": {"about": "These are for the first supercell, and the charges that came out stable, except those whose energy is only an estimate. Each functional relaxes from the last one's structure, and stops once it's predicted to gain under 8 meV more (16 in r²SCAN, after its first step), so distances may be a few hundredths of an Å off its own minimum, or still the last one's. One k-point can split bonds that should be equal, by as much as 6% for a soft centre in a narrow gap, and so a splitting of that size doesn't show a real distortion. A guest's move off its site may be false too. Orbitals are Kohn–Sham ones at the supercell's one k-point, which misses the band edges, and count from that functional's own valence-band top with no correction for the cell's charge, so they aren't transition levels. The nearest atoms needn't all be bonded.", "host_band_edges_on_r²SCAN's_structure_with_the_mean_potentials_aligned": {"r²SCAN": {"valence_band_top_eV": 0.0, "conduction_band_bottom_eV": 4.39}, "HSE06": {"valence_band_top_eV": -0.73, "conduction_band_bottom_eV": 4.77}}, "host_static_permittivity_in_r²SCAN_principal_values": [21.9, 27.6, 28.1], "r²SCAN": {"moments_and_shares": "within VASP's atomic spheres", "nearest_atoms_of_the_replaced_atom_Å": {"O": [2.04, 2.13, 2.14, 2.16, 2.16, 2.26, 2.26]}, "by_charge": {"+1": {"no_atom_moved_in_this_functional": true, "nearest_atoms_Å": {"O": [2.04, 2.09, 2.15, 2.22, 2.25, 2.27]}, "guest_off_its_site_Å": 0.29, "largest_move_of_a_host_atom_Å": 0.9, "the_cell's_moment_μB": 0, "highest_filled_orbital": {"eV": -0.06, "percent_on_the_guest": 0}, "lowest_empty_orbital": {"eV": 3.5, "percent_on_the_guest": 2}}, "-1": {"no_atom_moved_in_this_functional": true, "nearest_atoms_Å": {"O": [2.06, 2.14, 2.17, 2.17, 2.19, 2.27, 2.34]}, "guest_off_its_site_Å": 0.03, "largest_move_of_a_host_atom_Å": 0.05, "the_cell's_moment_μB": 0, "highest_filled_orbital": {"eV": -0.06, "percent_on_the_guest": 0}, "lowest_empty_orbital": {"eV": 4.44, "percent_on_the_guest": 1}}}}, "HSE06": {"moments_and_shares": "Hirshfeld's and Voronoi's, in our DFT code", "nearest_atoms_of_the_replaced_atom_Å": {"O": [2.04, 2.13, 2.13, 2.15, 2.16, 2.26, 2.29]}, "by_charge": {"+1": {"nearest_atoms_Å": {"O": [2.04, 2.08, 2.14, 2.2, 2.28, 2.28]}, "guest_off_its_site_Å": 0.3, "largest_move_of_a_host_atom_Å": 0.94, "the_cell's_moment_μB": 0, "highest_filled_orbital": {"eV": -0.07, "percent_on_the_guest": 0}, "lowest_empty_orbital": {"eV": 5.24, "percent_on_the_guest": 2}}, "-1": {"nearest_atoms_Å": {"O": [2.07, 2.14, 2.16, 2.18, 2.18, 2.26, 2.37]}, "guest_off_its_site_Å": 0.03, "largest_move_of_a_host_atom_Å": 0.06, "the_cell's_moment_μB": 0, "highest_filled_orbital": {"eV": -0.08, "percent_on_the_guest": 0}, "lowest_empty_orbital": {"eV": 5.58, "percent_on_the_guest": 0}}}}, "DD-RSH-CAM": {"moments_and_shares": "Hirshfeld's and Voronoi's, in our DFT code", "nearest_atoms_of_the_replaced_atom_Å": {"O": [2.04, 2.12, 2.12, 2.13, 2.17, 2.26, 2.32]}, "by_charge": {"+1": {"nearest_atoms_Å": {"O": [2.03, 2.07, 2.13, 2.18, 2.3, 2.32]}, "guest_off_its_site_Å": 0.29, "largest_move_of_a_host_atom_Å": 0.99, "the_cell's_moment_μB": 0, "highest_filled_orbital": {"eV": -0.06, "percent_on_the_guest": 0}, "lowest_empty_orbital": {"eV": 6.3, "percent_on_the_guest": 2}}, "-1": {"nearest_atoms_Å": {"O": [2.07, 2.14, 2.14, 2.17, 2.19, 2.26, 2.42]}, "guest_off_its_site_Å": 0.03, "largest_move_of_a_host_atom_Å": 0.07, "the_cell's_moment_μB": 0, "highest_filled_orbital": {"eV": -0.08, "percent_on_the_guest": 0}, "lowest_empty_orbital": {"eV": 6.52, "percent_on_the_guest": 0}}}}}, "structure": {"host": {"relaxed_in": "r²SCAN", "relaxed_by": "our DFT code", "cell": {"a": 5.286, "b": 5.072, "c": 5.097}, "sites": [["Zr", "4a", 0.0306, 0.2335, 0], ["O", "4a", 0.1342, 0.4323, 0.3583], ["O", "4a", 0.2294, 0.9637, 0.7512]], "starting_structure": "a calculated one from the Materials Project"}, "defect_in_r²SCAN": {"supercell_vectors_Å": [[10.572, 0.0, 0.0], [5.286, -10.144, 0.0], [5.286, 0.0, -10.195]], "the_16_nearest_atoms_from_the_guest_by_charge_Å": {"+1": [["O", -1.4, -0.81, 1.18], ["O", 0.01, 1.78, -1.0], ["O", 1.29, -1.17, 1.16], ["O", 1.13, -1.13, -1.43], ["O", 0.56, 1.21, 1.78], ["O", -1.59, -0.74, -1.41], ["O", 1.48, 1.44, -0.92], ["O", -2.03, 1.91, 1.57], ["Zr", -0.31, -2.13, 2.44], ["O", -0.82, -3.07, -0.84], ["Zr", 2.32, 0.26, 2.41], ["Zr", -2.64, -2.1, -0.14], ["Zr", 2.66, -2.11, -0.16], ["Zr", -0.3, -2.08, -2.68], ["Zr", 2.33, 0.2, -2.77], ["O", -3.43, 1.3, -0.88]], "-1": [["O", -0.9, 1.69, -0.75], ["O", -1.41, -1.01, 1.26], ["O", 0.55, 1.01, 1.84], ["O", 1.76, 1.01, -0.77], ["O", 1.06, -1.4, -1.3], ["O", 1.25, -1.4, 1.27], ["O", -1.62, -1.05, -1.32], ["O", -2.11, 1.7, 1.82], ["Zr", 2.29, -0.01, 2.52], ["Zr", 2.29, -0.01, -2.55], ["Zr", -0.34, -2.36, 2.5], ["Zr", -0.33, -2.36, -2.55], ["O", 0.53, 1.0, -3.32], ["Zr", 2.61, -2.36, -0.03], ["Zr", -2.64, -2.36, -0.02], ["O", -0.88, -3.4, -0.74]]}}}, "notes": {"on all the methods": ["Charges from +1 to −1 were calculated, in a supercell of 96 atoms whose images lie 10.6 Å apart. There, at one mean-value k-point, away from Γ, VASP relaxed 42 defect structures with PBEsol, and then, with r²SCAN, the best at each charge that the defect held. A relaxation stops, often at its first step in the second functional, once it is predicted to gain under 4 meV more in the first or 8 meV in the second (16 after its first step), and that gain is counted. One that runs out of steps may have up to 50 meV left. The size correction (after Kumagai and Oba) uses a static permittivity of 22 to 28 by axis. Of the structures in PBEsol, 16 began from random distortions, at charges of +1 and −1, and ten of these came to no usable end. Where PBEsol left other forms near the best there, the lowest few were relaxed in r²SCAN too. That stage found no clearly lower state that is counted.", "This Sc has no valence electron left to give once the defect's charge is −1, so at +1 the further holes are on the host's atoms.", "Only the nearest neighbours are listed, so longer bonds may be left out.", "Every value leaves out spin–orbit coupling, which in r²SCAN hardly changes the host's gap.", "The host was relaxed with its symmetry kept. On a coarser k-mesh that both codes took, VASP's gap with the supercell's PAW files differs from our DFT code's in HSE06 by +0.004 eV (+0.1%), and in DD-RSH-CAM by +0.013 eV (+0.2%).", "DD-RSH-CAM's share of exact exchange comes from the electronic permittivity in r²SCAN, and wasn't made self-consistent. Fitted to the screening in the random-phase approximation on r²SCAN's bands, its inverse range is 1.49 Å⁻¹.", "The search can still miss a lower structure. In 91 settled defects of a random sample, twelve further random starting structures at each charge that they held lowered the least energy at some Fermi level by over 0.1 eV in 11, in r²SCAN's first supercell. The median of those falls was 0.4 eV (17% of the gap), and the largest 1.9 eV. Counting unstable charges too, 27 of 424 states fell by over 0.1 eV. This record's values include no such further random structures.", "To scale any error here, 0.1 eV is 1.8% of this crystal's gap in HSE06. The tests and other runs of ours that the methods' notes cite mostly used earlier builds of the programs."], "on r²SCAN": ["Aligned by the mean electrostatic potential, HSE06's valence-band top lies 0.73 eV below r²SCAN's, and its conduction-band bottom 0.38 eV above r²SCAN's, whose gap is 4.39 eV with the supercell's settings. Unless it is said below, a deep level stays put while those edges move, so its depth changes by that edge's shift.", "With r²SCAN, VASP also relaxed the states that are stable or nearly so in a larger supercell, of 192 atoms whose images lie 14.4 Å apart, and corrected them likewise. That changed their energies by −0.02 eV at +1, −0.06 eV at 0, +0.01 eV at 0 with the hole trapped and +0.01 eV at −1. The results include those changes, while the structures and the relaxation that follows a capture are the first cell's. Any other charge takes the change of the nearest one that was repeated without a trapped carrier. Counting from the valence-band top, the first cell alone gave (+1/−1) at 0.92 eV.", "The level (+1/−1) takes more than one electron at once, but there the charge 0 lies 0.06 eV higher with its hole self-trapped (and its self-interaction taken out), so near that a negative U isn't shown.", "At a charge of −1, it has 7 O at 2.06 to 2.34 Å, where Zr had 7 O at 2.04 to 2.27 Å.", "The following capture's numbers are only for information, and aren't settled, since one of its two states is never stable. At a charge of 0 the defect can capture an electron from the conduction-band bottom, which frees 4.62 eV. The atoms then move, by 2.0 amu^½ Å in mass-weighted distance, and give 1.04 eV to phonons, so the emission peaks at 3.58 eV. Of that relaxation, 0.30 eV is the correction for the cell's size, mostly for the ions' polarisation beyond it. The motion and its forces are only those within the cell. By the forces that set off that motion, the phonons' mean energy is 54 meV, and so the Huang–Rhys factor is 19. That makes the band 0.56 eV wide at half its height in the cold, and 0.63 eV at 300 K. The two states' parabolas cross 3.1 eV up, which is the classical barrier to capture without light. Any error in HSE06's gap passes into these energies. This capture is at the level (0/−1), 0.88 eV above the valence-band top and 4.62 eV below the conduction-band bottom. That isn't among the levels above, since the state at a charge of 0 misses being stable by 0.06 eV where it comes nearest. In that state the hole traps itself. 69% of its orbital is on one O, with 9% on another O nearby. The first O's bond to Sc, of 2.06 Å, lengthens by 0.08 Å, and its 2 bonds to Zr, of 2.12 Å, lengthen by 0.14 Å.", "Where Sc has a partly filled d or f shell, its levels are less sure, since r²SCAN misplaces such a shell.", "With the Fermi level at the valence-band top, the formation energy is 1.68 eV at a charge of 0. By these runs that charge is never stable.", "O₂ is taken as no richer than at 1000 K and 1 bar, and all else is at 0 K. With the Fermi level less than 2.94 eV below the conduction-band bottom its energy is below zero, so it would form until it had pushed the Fermi level back.", "HSE06 often makes so wide a gap too narrow, by a few tenths of an eV or, in the widest, by over 2 eV, so levels may lie further from one edge or both than is given, and one just inside the true gap may be missed. The edges' error also passes into the formation energies of charged states, and of those with a shallow or localised carrier.", "The chemical potentials rest on energies at 0 K in r²SCAN, by our DFT code, of the elements, the host and any competing phases, each relaxed within its symmetry and searched for lower magnetic states in small cells. Those phases were picked from lists of known and predicted crystals by earlier calculations and learned potentials' estimates, so one may have been missed. Unmeasured cells that seem to be only the host with a little of the guest weren't counted."], "on HSE06": ["Our DFT code then relaxed the perfect cell and four of the defect's structures in HSE06, on the same lattice. The perfect cell's atoms moved by up to 0.02 Å, which gained 0.05 eV, and the defect's structures were given the same moves beforehand. The valence-band top and the gap of 5.53 eV are HSE06's by our DFT code for the crystal's own cell, whose atoms were relaxed likewise, but on a k-mesh and with its symmetry kept. That widened the gap by 0.03 eV.", "At each structure's end our DFT code searched for a lower electronic state, with the net spin free. The atoms were held in that search, so it can miss a state that is lower only once they have moved. For the states that count it found none more than 0.03 eV lower.", "With r²SCAN, VASP also relaxed the states that are stable or nearly so in a larger supercell, of 192 atoms whose images lie 14.4 Å apart, and corrected them likewise. That changed their energies by −0.02 eV at +1, +0.01 eV at 0 and +0.01 eV at −1. HSE06 wasn't run in that cell, and its energies at those charges are given the same changes. Any other charge takes the change of the nearest one that was repeated without a trapped carrier. Where its own hole is spread and not trapped, that state takes the change of the one without it.", "As the Fermi level rises through the gap, the defect's charge goes from +1 to −1. (+1/−1) lies 1.10 eV above the valence-band top and 4.43 eV below the conduction-band bottom. It takes more than one electron at once (negative U), and there the charge 0 lies 0.35 eV higher.", "Counting from the valence-band top, the study from r²SCAN's energies, in HSE06's gap of 5.50 eV on r²SCAN's structure, has (+1/−1) at 0.94 eV.", "At a charge of −1, it has 7 O at 2.07 to 2.37 Å, where Zr had 7 O at 2.04 to 2.29 Å.", "The defect's own relaxation in HSE06 gained 0.05 eV at +1, 0.49 eV at 0 and 0.01 eV at −1.", "The following capture's numbers are only for information, and aren't settled, since one of its two states isn't counted as stable. At a charge of 0 the defect can capture an electron from the conduction-band bottom, which frees 4.78 eV. The atoms then move, by 2.4 amu^½ Å in mass-weighted distance, and give 1.29 eV to phonons, so the emission peaks at 3.49 eV. Of that relaxation, 0.32 eV is the correction for the cell's size, mostly for the ions' polarisation beyond it. The motion and its forces are only those within the cell. By the forces that set off that motion, the phonons' mean energy is 54 meV, and so the Huang–Rhys factor is 24. That makes the band 0.62 eV wide at half its height in the cold, and 0.70 eV at 300 K. The two states' parabolas cross 2.4 eV up, which is the classical barrier to capture without light. Any error in HSE06's gap passes into these energies. This capture is at the level (0/−1), 0.75 eV above the valence-band top and 4.78 eV below the conduction-band bottom. That isn't among the levels above, since the state at a charge of 0 misses being stable by 0.35 eV where it comes nearest. In that state, with one unpaired electron and 77% of the atoms' spin on one O, it has 7 O at 2.10 to 2.36 Å, where Zr had 7 O at 2.04 to 2.29 Å.", "Where Sc has a partly filled d or f shell, its levels are less sure, since its starting structures and spins come from semilocal functionals, and a hybrid too can misplace such a shell.", "HSE06 often makes so wide a gap too narrow, by a few tenths of an eV or, in the widest, by over 2 eV, so levels may lie further from one edge or both than is given, and one just inside the true gap may be missed.", "The search didn't go past a charge of +1, at which two O are bonded to each other. Such a state can often take a further hole, so a higher charge may be stable."], "on DD-RSH-CAM": ["Our DFT code then relaxed the perfect cell and four of the defect's structures in DD-RSH-CAM, on the same lattice. The perfect cell's atoms moved by up to 0.06 Å, which gained 0.20 eV, and the defect's structures were given the same moves beforehand. The valence-band top and the gap of 6.48 eV are DD-RSH-CAM's by our DFT code for the crystal's own cell, whose atoms were relaxed likewise, but on a k-mesh and with its symmetry kept. That widened the gap by 0.08 eV. DD-RSH-CAM's share of exact exchange falls from 100% at short range to 20% at long range, which is the inverse of the crystal's electronic permittivity, and is half way between at 0.3 Å. Where a band edge is made of d levels whose shell isn't full, DD-RSH-CAM's gap can be far too wide: by 1 to 3 eV in the monoxides from MnO to NiO (Liu et al., 2020, J. Phys.: Condens. Matter 32, 015502). In our tests it is 0.7 eV too wide in TiO₂, whose shell is empty, and in LiCoO₂, whose cobalt has no moment, it is 6.5 eV where HSE06 gives 4.2.", "At each structure's end our DFT code searched for a lower electronic state, with the net spin free. The atoms were held in that search, so it can miss a state that is lower only once they have moved. For the states that count it found none more than 0.03 eV lower.", "With r²SCAN, VASP also relaxed the states that are stable or nearly so in a larger supercell, of 192 atoms whose images lie 14.4 Å apart, and corrected them likewise. That changed their energies by −0.02 eV at +1, +0.01 eV at 0 and +0.01 eV at −1. DD-RSH-CAM wasn't run in that cell, and its energies at those charges are given the same changes. Any other charge takes the change of the nearest one that was repeated without a trapped carrier. Where its own hole is spread and not trapped, that state takes the change of the one without it.", "As the Fermi level rises through the gap, the defect's charge goes from +1 to −1. (+1/−1) lies 1.77 eV above the valence-band top and 4.71 eV below the conduction-band bottom. It takes more than one electron at once (negative U), and there the charge 0 lies 0.20 eV higher.", "Counting from the valence-band top, the study from r²SCAN's energies, in HSE06's gap of 5.5 eV, has (+1/−1) at 0.94 eV. That puts (+1/−1) 4.56 eV below HSE06's conduction-band bottom.", "At a charge of −1, it has 7 O at 2.07 to 2.42 Å, where Zr had 7 O at 2.03 to 2.33 Å.", "The defect's own relaxation in DD-RSH-CAM gained 0.08 eV at +1, 0.06 eV at 0 and 0.01 eV at −1.", "The following capture's numbers are only for information, and aren't settled, since one of its two states isn't counted as stable. At a charge of 0 the defect can capture an electron from the conduction-band bottom, which frees 4.92 eV. The atoms then move, by 2.7 amu^½ Å in mass-weighted distance, and give 1.45 eV to phonons, so the emission peaks at 3.46 eV. Of that relaxation, 0.33 eV is the correction for the cell's size, mostly for the ions' polarisation beyond it. The motion and its forces are only those within the cell. By the forces that set off that motion, the phonons' mean energy is 53 meV, and so the Huang–Rhys factor is 27. That makes the band 0.66 eV wide at half its height in the cold, and 0.74 eV at 300 K. The two states' parabolas cross 2.1 eV up, which is the classical barrier to capture without light. Any error in DD-RSH-CAM's gap passes into these energies. This capture is at the level (0/−1), 1.56 eV above the valence-band top and 4.92 eV below the conduction-band bottom. That isn't among the levels above, since the state at a charge of 0 misses being stable by 0.20 eV where it comes nearest. In that state, with one unpaired electron and 83% of the atoms' spin on one O, it has 7 O at 2.10 to 2.39 Å, where Zr had 7 O at 2.03 to 2.33 Å.", "Where Sc has a partly filled d or f shell, its levels are less sure, since its starting structures and spins come from semilocal functionals, and a hybrid too can misplace such a shell.", "The search didn't go past a charge of +1, at which two O are bonded to each other. Such a state can often take a further hole, so a higher charge may be stable."]}, "run_times": ["HSE06 single point, with a search for lower states, in our DFT code, 2 runs (96 atoms): 195 to 512 s each on 8 vCPUs (AMD EPYC).", "HSE06 relaxation, with a search for lower states, in our DFT code, 5 runs (96 atoms): 405 to 3,331 s each on 8 vCPUs (AMD EPYC, Intel Xeon).", "HSE06 band edges of the host in our DFT code (12 atoms): 16 s on 16 vCPUs (AMD EPYC).", "HSE06 relaxation of the host's own cell in our DFT code (12 atoms): 37 s on 8 vCPUs (AMD EPYC).", "HSE06 band edges of the host in our DFT code (12 atoms): 73 s on 8 vCPUs (Intel Xeon).", "DD-RSH-CAM single point, with a search for lower states, in our DFT code, 2 runs (96 atoms): 344 to 825 s each on 8 vCPUs (AMD EPYC).", "DD-RSH-CAM relaxation, with a search for lower states, in our DFT code, 5 runs (96 atoms): 855 to 3,993 s each on 8 vCPUs (AMD EPYC, Intel Xeon).", "DD-RSH-CAM band edges of the host in our DFT code (12 atoms): 26 s on 16 vCPUs (AMD EPYC).", "DD-RSH-CAM relaxation of the host's own cell in our DFT code (12 atoms): 79 s on 8 vCPUs (AMD EPYC).", "DD-RSH-CAM band edges of the host in our DFT code (12 atoms): 36 s on 8 vCPUs (AMD EPYC).", "HSE06 single point of a reference in our DFT code, 2 runs (2 atoms): 34 to 41 s each on 8 vCPUs (AMD EPYC).", "r²SCAN single point, with a search for lower states, in our DFT code, 3 runs (96 atoms): 106 to 122 s each on 8 vCPUs (AMD EPYC, Intel Xeon).", "r²SCAN single point of a reference in our DFT code, 2 runs (2 atoms): 8 to 11 s each on 8 vCPUs (AMD EPYC)."]}